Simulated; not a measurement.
{"formula": "Sr2YCu3O6", "space_group": "P4/mmm", "property": "relaxed structure and formation energy", "method": {"name": "r²SCAN", "program": "dft", "known_error": "On oxides and halides in our tests, it missed measured formation enthalpies by 0.07 eV per atom and volumes by 1% on average. Its competing phases and elements may have used any of our builds. Put on one zero, their energies agreed within 0.13 meV per atom in nine of ten, but about one magnetic run in fifty ended in another state."}, "notes": ["A learned potential took the relaxation's first steps, and DFT finished it. No distortion of lower symmetry was looked for, except any that an order of spins or orbitals brings, so the crystal may be unstable against one.", "The hull is built from a list of measured and predicted phases of these elements, in the same method. Most of those were relaxed by a learned potential and then loosely by DFT, which in a few left the potential's cell as it was.", "In our tests the cohesive energies of 22 transition metals missed by 0.4 eV per atom on average, and a compound carries its elements' errors in proportion.", "A label such as Cu1 counts that element's sites, in the structure's order.", "The formation energy is relative to fcc Sr (ferromagnetic in r²SCAN, unlike the real metal; the moments lower that metal by about 8 meV per Sr atom), hcp Y (ferromagnetic in r²SCAN, unlike the real metal; the moments lower that metal by about 40 meV per Y atom), fcc Cu and O₂ molecules.", "Our list of phases has no other structure of this formula, so none was compared.", "r²SCAN binds monovalent Cu in oxides too weakly against divalent Cu and the metal, by about 0.1 eV for each Cu atom in our test against measurement. So it makes Cu₂O unstable against CuO and Cu, though the real one is stable.", "Its gap is called direct or indirect in the zone of the magnetic cell, which is twice as large as the crystal's primitive cell and folds its bands.", "r²SCAN can choose the wrong magnetic order, or give one to a crystal that really has none."], "caution": "Some of these results are doubtful; see the notes after them.", "values": {"formation_energy_eV_per_atom": -2.134, "energy_above_hull_meV_per_atom": 31, "cohesive_energy_eV_per_atom": 5.17, "band_gap_eV": 0.47, "gap_is_direct": false, "least_direct_gap_eV": 0.88, "density_g_per_cm3": 5.55, "volume_Å3_per_atom": 13.73, "magnetic_order": "antiferromagnetic", "kind_of_order_is_decided_in_this_method": true, "net_moment_μB_per_formula_unit": 0.0, "dimensions_of_bonding": 3, "is_polar": false, "nearest_neighbours_Å": {"Cu–O": 1.8, "Y–O": 2.39, "Sr–O": 2.72}, "neighbours": {"Sr": "8 O (4 at 2.72 and 4 at 2.77 Å)", "Y": "8 O at 2.39 Å [YO₈ cube]", "Cu1": "2 O at 1.80 Å (180° apart)", "Cu2": "5 O (4 at 1.90 and 1 at 2.31 Å) [CuO₅ square pyramid]", "O1": "2 Cu at 1.80 and 2.31 Å (180° apart) and 4 Sr at 2.72 Å", "O2": "2 Cu at 1.90 Å (169° apart), 2 Y at 2.39 Å and 2 Sr at 2.77 Å"}, "shortest_distances_of_other_pairs_Å": {"Y–Cu": 3.14, "Sr–Cu": 3.24, "Cu–Cu": 3.29, "Sr–Y": 3.47, "Sr–Sr": 3.78, "Y–Y": 3.78}, "lowest_mixture_of_other_formulas": [{"formula": "SrCuO2", "space_group": "Cmcm", "share_of_atoms": 0.667, "formation_energy_eV_per_atom": -1.941, "structure_is_from": "the Materials Project"}, {"formula": "Y2O3", "space_group": "Ia-3", "share_of_atoms": 0.208, "formation_energy_eV_per_atom": -3.871, "structure_is_from": "the Materials Project"}, {"formula": "CuO", "space_group": "C2/c", "share_of_atoms": 0.083, "formation_energy_eV_per_atom": -0.771, "structure_is_from": "the Materials Project"}, {"formula": "Cu", "share_of_atoms": 0.042}], "energy_above_that_mixture_meV_per_atom": 31}, "structure": {"cell": {"a": 3.785, "c": 11.498}, "sites": [["Sr", "2g", 0, 0, 0.3021], ["Y", "1a", 0, 0, 0], ["Cu", "1d", 0.5, 0.5, 0.5], ["Cu", "2h", 0.5, 0.5, 0.1431], ["O", "2h", 0.5, 0.5, 0.3438], ["O", "4i", 0, 0.5, 0.1266]], "relaxed_in": "r²SCAN", "before_relaxation": {"source": "a calculated one from the Alexandria database", "space_group": "P4/mmm", "cell": {"a": 3.814, "c": 11.679}, "sites": [["Sr", "2g", 0, 0, 0.3029], ["Y", "1a", 0, 0, 0], ["Cu", "1d", 0.5, 0.5, 0.5], ["Cu", "2h", 0.5, 0.5, 0.143], ["O", "2h", 0.5, 0.5, 0.3442], ["O", "4i", 0, 0.5, 0.1256]]}}, "notes_on_the_results": {"notes": ["Through its 8 O, Sr shares faces with 4 Sr, 1 Y and 4 Cu, and corners with 4 Sr, 4 Y and 4 Cu. Through its 8 O, Y shares faces with 2 Sr, edges with 4 Y and 8 Cu, and corners with 8 Sr. Through its 2 O, Cu1 shares corners with 8 Sr and 2 Cu (Cu–O–Cu 180°). Through its 5 O, Cu2 shares faces with 4 Sr, edges with 4 Y, and corners with 5 Cu (Cu–O–Cu 169 to 180°).", "Without a U, the gap in r²SCAN of a compound with moments on an open d shell can be several times too narrow."]}, "run_times": {"relaxation_and_ground_state": ["The learned potential PET-MAD, first guess at the structure, which DFT may not use (12 atoms): 13 s on 4 vCPUs (AMD EPYC).", "r²SCAN single point, 14 runs: from 10 s (12 atoms, 144 k-points, light settings) to 30 s (24 atoms, 72 k-points, spin-polarised, light settings) on 4 vCPUs (AMD EPYC), summing to 4.8 min.", "r²SCAN single point (24 atoms, 128 k-points, spin-polarised): 17 s on 16 vCPUs (AMD EPYC).", "r²SCAN relaxation, 4 runs: from 10 s (12 atoms, 256 k-points, 6 steps) to 22 s (24 atoms, 128 k-points, spin-polarised, 5 steps) on 16 vCPUs (AMD EPYC), summing to 62 s.", "r²SCAN single point with band energies, 2 runs (24 atoms, 128 k-points, spin-polarised): 21 s (bands at 20 k-points) and 36 s (bands at 63 k-points) on 16 vCPUs (AMD EPYC).", "Together these used 56 vCPU-minutes."]}}